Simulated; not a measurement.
{"formula": "La4Mg", "space_group": "I4/m", "property": "relaxed structure and formation energy", "method": {"name": "r²SCAN", "program": "dft", "known_error": "On alloys and other crystals with few anions or none in our tests, it missed measured formation enthalpies by 0.05 eV per atom and volumes by 1.5% on average. Its competing phases and elements may have used any of our builds. Put on one zero, their energies agreed within 0.13 meV per atom in nine of ten, but about one magnetic run in fifty ended in another state."}, "notes": ["The hull is built from a list of measured and predicted phases of these elements, in the same method. Most of those were relaxed by a learned potential and then loosely by DFT, which in a few left the potential's cell as it was.", "The states at the Fermi level are averaged over about 0.1 eV.", "The formation energy is relative to double hcp La and hcp Mg."], "values": {"formation_energy_eV_per_atom": -0.027, "energy_above_hull_meV_per_atom": 38, "cohesive_energy_eV_per_atom": 3.51, "band_gap_eV": 0.0, "states_at_fermi_level_per_eV_per_atom": 1.23, "unenhanced_sommerfeld_coefficient_mJ_per_K2_per_mol_of_atoms": 2.89, "density_g_per_cm3": 5.64, "volume_Å3_per_atom": 34.17, "magnetic_order": "none", "dimensions_of_bonding": 3, "is_polar": false, "nearest_neighbours_Å": {"La–La": 3.51, "La–Mg": 3.56}, "neighbours": {"La": "9 La at 3.51 to 3.75 Å and 3 Mg (1 at 3.56 and 2 at 3.68 Å) [cuboctahedron]", "Mg": "12 La (4 at 3.56 and 8 at 3.68 Å) [cuboctahedron]"}, "lowest_mixture_of_other_formulas": [{"formula": "La2Mg", "space_group": "I4/mmm", "share_of_atoms": 0.6, "formation_energy_eV_per_atom": -0.085, "structure_is_by_analogy": true}, {"formula": "La", "share_of_atoms": 0.4}], "energy_above_that_mixture_meV_per_atom": 24}, "structure": {"cell": {"a": 8.193, "c": 5.09}, "sites": [["La", "8h", 0.1963, 0.3874, 0], ["Mg", "2a", 0, 0, 0]], "relaxed_in": "r²SCAN", "before_relaxation": {"source": "a calculated one from the Alexandria database", "space_group": "I4/m", "cell": {"a": 8.171, "c": 5.092}, "sites": [["La", "8h", 0.1983, 0.3908, 0], ["Mg", "2a", 0, 0, 0]]}}, "notes_on_the_results": {"notes": ["DFT reaches this structure both by itself and after a learned potential has taken the relaxation's first steps. No distortion of lower symmetry was looked for, except any that an order of spins or orbitals brings, so the crystal may be unstable against one.", "The crystal lies 38 meV per atom above another structure of this formula, one from the Materials Project in space group I4/mmm. That structure has a formation energy of −0.065 eV per atom and 35.9 Å³ per atom, and is listed with 5 atoms in its primitive cell. On its own mesh of k-points, that structure's gap is zero in r²SCAN.", "No lower state came from starting with parallel or opposed spins."]}, "run_times": {"relaxation_and_ground_state": ["The learned potential PET-MAD, first guess at the structure, which DFT may not use (5 atoms): 9 s on 4 vCPUs (AMD EPYC).", "r²SCAN single point, 15 runs: from 9 s (5 atoms, 180 k-points, light settings) to 45 s (5 atoms, 180 k-points, spin-polarised, light settings) on 4 vCPUs (Intel Xeon), summing to 6.6 min.", "r²SCAN single point, 2 runs (10 atoms, 90 k-points, spin-polarised, light settings): 14 to 21 s each on 16 vCPUs (Intel Xeon).", "r²SCAN relaxation, 3 runs (5 atoms): from 16 s (256 k-points, 2 steps) to 48 s (256 k-points, 8 steps) on 4 vCPUs (Intel Xeon), summing to 81 s.", "r²SCAN single point with band energies (5 atoms, 256 k-points, bands at 191 k-points): 14 s on 4 vCPUs (Intel Xeon).", "Together these used 43 vCPU-minutes."]}}